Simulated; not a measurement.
{"formula": "KIn3Cr2O8(OH)6", "space_group": "R-3m", "property": "electronic permittivity and Born charges", "method": {"name": "HSE06 perturbation theory, with the ions held, on the structure from r²SCAN", "program": "dft", "known_error": "In our tests of HSE06 on 19 crystals without moments, the electronic permittivity was typically 2% from the measured one, and at worst 35% too low, but no tested crystal was molecular or hydrogen-bonded."}, "notes": ["The indices and the reflectance, at normal incidence, hold well below the gap and above the vibrations, and the polarisability is by Clausius and Mossotti's relation. A single permittivity is a mean over directions, and the single index and the reflectance follow from the mean electronic permittivity. The principal indices are listed lowest first, and the birefringence is their spread.", "Tensors have x along a and y in the plane of a and b, and a Born tensor is that of the atom at its site's listed position, with a row for each direction of the field. An element's sites are numbered in the structure's order.", "The structure's stability wasn't tested in HSE06.", "The remaining notes are on the crystal's structure and ground state.", "In a chromate or an alkali metal's vanadate, the gap in r²SCAN can be too wide, as four were by 15 to 23% in our tests."], "structure": {"cell": {"a": 7.824, "c": 17.673}, "sites": [["K", "3a", 0, 0, 0], ["In", "9d", 0.5, 0, 0.5], ["Cr", "6c", 0, 0, 0.3169], ["O", "6c", 0, 0, 0.4087], ["O", "18h", 0.1139, 0.8861, 0.7157], ["O", "18h", 0.127, 0.873, 0.1327], ["H", "18h", 0.1385, 0.8615, 0.5519]], "relaxed_in": "r²SCAN", "starting_structure": "a calculated one from the Materials Cloud three-dimensional crystals database, as copied in the data set Massive Atomic Diversity"}, "values": {"electronic_permittivity": 3.01, "refractive_index": 1.73, "principal_refractive_indices": [1.727, 1.727, 1.748], "birefringence": 0.021, "reflectance_below_the_gap": 0.072, "electronic_polarisability_Å3_per_formula_unit": 29.9, "electronic_permittivity_tensor": [[2.98, 0, 0], [0, 2.98, 0], [0, 0, 3.06]], "born_charges_e": [{"site": "K", "mean": 1.34, "tensor": [[1.39, 0, 0], [0, 1.39, 0], [0, 0, 1.24]]}, {"site": "In", "mean": 3.51, "tensor": [[3.36, 0, 0], [0, 3.8, 1.16], [0, 0.14, 3.38]]}, {"site": "Cr", "mean": 3.26, "tensor": [[3.19, 0, 0], [0, 3.19, 0], [0, 0, 3.4]]}, {"site": "O1", "mean": -1.51, "tensor": [[-0.7, 0, 0], [0, -0.7, 0], [0, 0, -3.13]]}, {"site": "O2", "mean": -1.5, "tensor": [[-2.09, 0.85, -1.07], [0.85, -1.11, 0.62], [-0.83, 0.48, -1.29]]}, {"site": "O3", "mean": -1.57, "tensor": [[-1.54, -0.31, 0.21], [-0.31, -1.9, -0.12], [0.27, -0.15, -1.26]]}, {"site": "H", "mean": 0.5, "tensor": [[0.56, -0.14, -0.14], [-0.14, 0.39, 0.08], [-0.41, 0.24, 0.56]]}]}, "ground_state": {"method": "r²SCAN", "program": "dft", "energy_above_hull_meV_per_atom": 0, "magnetic_order": "none"}, "run_times": {"this_property": ["HSE06 single point (26 atoms, 16 k-points): 16 s on 16 vCPUs (Intel Xeon).", "HSE06 DFPT permittivity and Born charges with their ground state (26 atoms, 16 k-points, further k-points of its own for the field's response): 59 s on 16 vCPUs (AMD EPYC).", "Together these used 20 vCPU-minutes."]}}